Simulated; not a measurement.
{"material": "amorphous LaYO₃ on monolayer WS₂", "family": "amorphous insulators on monolayer channels", "design": {"channel": "WS2", "host": "Y", "guest": "La", "share": 0.5, "nitrogen": 0}, "what": "one periodic stack of partly crystallised LaYO₃ and monolayer WS₂, with two interfaces", "formula": "La21W12Y21H8O67S24", "method": "A stack is periodic, with one perfect trigonal prismatic sheet of 12 formula units between the two faces of a film of the insulator. The film was melted and quenched alone by the learned potential PET-MAD, with every mass set to 25 u, and four hydrogens on each face, which extra anions balance (two H₂O in an oxide). Restraints kept it within 21 Å, the anions apart, and each hydrogen on an anion near its face. That potential, with D3's dispersion, laid the sheet on the film and set the stack's height. Then r²SCAN+rVV10 relaxed its atoms for up to about eight steps at Γ, and r²SCAN at one other k-point lined up the sheet and the film's middle by the potentials at their atoms. The insulator's edges are medians over 6 cells of the glass alone, which PET-MAD quenched and r²SCAN relaxed. They are from PBE0 with 1/ε∞ of exact exchange, in one snapshot of PET-MAD's zero-point and 300 K vibrations. The sheet is cut from the 2H crystal, as r²SCAN+rVV10 relaxes that. Its edges are the free sheet's in HSE06, each moved as spin–orbit coupling moves r²SCAN's. The code is our DFT code, but for the crystal, the spin–orbit shifts and the glass's ε∞, which are VASP's.", "check_against_measurements": {"summary": "This method failed its check, against 20 barriers for holes by photoemission on MoS₂ and WS₂ of one or more layers. A change of insulator was 1.31 eV off (root mean square), where 0.5 was allowed and predicting no change gives 1.28. The values were 1.0 eV off, and the worst, one each of TiO₂ and ZnO, 2.5 eV. Three changes of channel on silica were 0.95 eV off, against 0.57. Six conduction edges by internal photoemission were from 0.4 eV too low to 1.4 eV too high. These figures are from before hydrogen was tethered to the anions in the melt. The channel's gap, which the barrier for electrons subtracts, is unchecked, as are the density, the permittivity and the bonds.", "properties": {}}, "caveats": ["The barriers rest on the dipoles of the film's faces, which the potential and the assumed amount of hydrogen set, and the standard errors leave that out. The potential feels no long-range field, and nothing keeps a film unpolarised. So a stack's barriers are for the film's middle, between faces whose own can differ by 2 eV. An insulator that is grown on a sheet may meet it quite differently, and its screening of the sheet's gap isn't included.", "A stack has a gap if r²SCAN gives it over 0.3 eV at its one k-point. The others are averaged in, and the mean is unsound if they are the majority.", "By our own rule, a cell is partly crystallised if its cations' strongest Bragg peak is over half a perfect crystal's. Glassy ones have 0.15 to 0.4 of it, and some lie between.", "The hybrid's gaps of these glasses can miss those of real films by about 2 eV either way. Silica's is 9.9 eV against a measured 8.9 (Afanas'ev and Stesmans, 2000).", "The quick quench leaves defects in some films, such as molecules of water, or silicon with under four anions."], "against_photoemission": "This very pair wasn't compared. In the check's Y₂O₃ on monolayer WS₂, the barrier for holes is 1.40 eV below one group's measured value. This design may miss by another amount.", "this_stack": {"electron_barrier_ev": 3.016, "hole_barrier_ev": 0.28, "r2scan_gap_at_one_k_point_ev": 1.435}, "mean_of_all_stacks": {"electron_barrier_ev": 3.255, "hole_barrier_ev": 0.04, "percent_with_a_gap": 100.0}, "partly_crystallised": true, "strongest_bragg_peak_of_the_cations": 0.611, "closest_pair_across_without_hydrogen": {"atoms": "S–O", "angstrom": 2.8}, "hydrogens_on_no_anion": 0, "quench_ps": 15.3, "structure_from_learned_potential": {"lattice_angstrom": [[10.97, 0.0, 0.0], [-5.485, 9.5, 0.0], [0.0, 0.0, 25.139]], "sites_fractional": [["W", 0.1466, 0.6659, 0.06], ["S", 0.8145, 0.3305, 0.9995], ["S", 0.8141, 0.3337, 0.1233], ["W", 0.3152, 0.9989, 0.0599], ["S", 0.9788, 0.6643, 0.9972], ["S", 0.9802, 0.6661, 0.1223], ["W", 0.1481, 0.1659, 0.0615], ["S", 0.8134, 0.8329, 0.9978], ["S", 0.8095, 0.8269, 0.1205], ["W", 0.3137, 0.4989, 0.0605], ["S", 0.9808, 0.1665, 0.0012], ["S", 0.9806, 0.1656, 0.1236], ["W", 0.4785, 0.8303, 0.0608], ["S", 0.1468, 0.4984, 0.9985], ["S", 0.1484, 0.5011, 0.123], ["W", 0.4808, 0.3317, 0.0605], ["S", 0.1472, 0.0001, 0.9981], ["S", 0.1488, 0.9979, 0.1217], ["W", 0.6442, 0.6626, 0.0591], ["S", 0.3131, 0.3308, 0.9986], ["S", 0.3145, 0.3325, 0.1232], ["W", 0.813, 0.9979, 0.0616], ["S", 0.479, 0.6651, 0.9972], ["S", 0.4801, 0.6649, 0.1223], ["W", 0.6472, 0.1658, 0.0617], ["S", 0.3137, 0.832, 0.9978], ["S", 0.313, 0.8321, 0.1226], ["W", 0.8136, 0.4989, 0.0601], ["S", 0.483, 0.1667, 0.9983], ["S", 0.4799, 0.1651, 0.123], ["W", 0.98, 0.831, 0.0595], ["S", 0.6465, 0.4969, 0.9977], ["S", 0.647, 0.4987, 0.1222], ["W", 0.9816, 0.3337, 0.0618], ["S", 0.6462, 0.999, 0.0008], ["S", 0.6457, 0.9975, 0.1234], ["O", 0.2454, 0.2442, 0.3554], ["O", 0.512, 0.4013, 0.7418], ["Y", 0.1489, 0.736, 0.2993], ["O", 0.69, 0.4098, 0.2733], ["Y", 0.1313, 0.6515, 0.4314], ["Y", 0.4213, 0.0493, 0.2959], ["O", 0.2518, 0.3484, 0.8479], ["Y", 0.3678, 0.258, 0.805], ["La", 0.0354, 0.6215, 0.7371], ["La", 0.4791, 0.9794, 0.4268], ["O", 0.2173, 0.191, 0.7383], ["O", 0.9215, 0.9974, 0.7015], ["O", 0.6258, 0.4569, 0.3828], ["O", 0.6983, 0.6558, 0.8454], ["O", 0.559, 0.2075, 0.4814], ["La", 0.5434, 0.9257, 0.5703], ["O", 0.8333, 0.426, 0.7952], ["O", 0.6875, 0.7423, 0.5138], ["O", 0.977, 0.4502, 0.5807], ["O", 0.8329, 0.2174, 0.6936], ["La", 0.4865, 0.4484, 0.3095], ["O", 0.6861, 0.0577, 0.7816], ["O", 0.1861, 0.485, 0.4536], ["Y", 0.9334, 0.8979, 0.6272], ["O", 0.2037, 0.6851, 0.6627], ["O", 0.3976, 0.7272, 0.8238], ["La", 0.3837, 0.6952, 0.7267], ["La", 0.1213, 0.0063, 0.3904], ["Y", 0.56, 0.581, 0.5811], ["Y", 0.3487, 0.3238, 0.6724], ["O", 0.6819, 0.0246, 0.4846], ["O", 0.2899, 0.7921, 0.3709], ["O", 0.9101, 0.6588, 0.2831], ["O", 0.1251, 0.3179, 0.6477], ["O", 0.6073, 0.6929, 0.2824], ["Y", 0.8607, 0.5544, 0.606], ["O", 0.7445, 0.4186, 0.9007], ["O", 0.4267, 0.4361, 0.4811], ["La", 0.1384, 0.3781, 0.3692], ["O", 0.2715, 0.8606, 0.7519], ["O", 0.7452, 0.6823, 0.6371], ["O", 0.0433, 0.7964, 0.443], ["La", 0.8065, 0.6407, 0.4757], ["O", 0.5008, 0.9035, 0.6666], ["La", 0.0319, 0.2495, 0.7415], ["O", 0.5086, 0.9787, 0.8858], ["O", 0.051, 0.5389, 0.3485], ["La", 0.6982, 0.6228, 0.7292], ["Y", 0.4729, 0.7715, 0.3213], ["Y", 0.901, 0.2299, 0.6112], ["O", 0.3715, 0.9949, 0.5805], ["La", 0.1733, 0.9097, 0.5249], ["O", 0.4247, 0.5537, 0.661], ["O", 0.7761, 0.9841, 0.6051], ["O", 0.9667, 0.0675, 0.8067], ["O", 0.8654, 0.2472, 0.3932], ["La", 0.1669, 0.1433, 0.2605], ["O", 0.1767, 0.9477, 0.3018], ["O", 0.1771, 0.368, 0.2694], ["Y", 0.8749, 0.593, 0.8537], ["Y", 0.2043, 0.5313, 0.8474], ["O", 0.9257, 0.9872, 0.3266], ["Y", 0.7865, 0.0222, 0.3813], ["O", 0.2038, 0.0354, 0.8358], ["O", 0.3972, 0.2225, 0.2596], ["La", 0.8113, 0.2837, 0.4918], ["O", 0.9601, 0.9621, 0.2176], ["O", 0.6842, 0.469, 0.5523], ["Y", 0.5188, 0.2337, 0.5724], ["La", 0.2168, 0.5436, 0.6039], ["O", 0.9388, 0.0135, 0.4366], ["La", 0.4398, 0.6406, 0.4575], ["O", 0.4586, 0.1889, 0.6642], ["O", 0.2503, 0.1214, 0.4715], ["La", 0.8088, 0.4068, 0.3557], ["Y", 0.8305, 0.8082, 0.2761], ["O", 0.425, 0.6703, 0.5562], ["O", 0.1144, 0.6796, 0.8483], ["O", 0.5131, 0.1787, 0.8094], ["La", 0.7149, 0.2273, 0.8626], ["O", 0.3753, 0.5549, 0.359], ["O", 0.921, 0.7319, 0.7751], ["Y", 0.3182, 0.9486, 0.6688], ["La", 0.6474, 0.8696, 0.8349], ["O", 0.811, 0.0465, 0.8964], ["La", 0.0676, 0.1431, 0.883], ["O", 0.0015, 0.3447, 0.8827], ["O", 0.8891, 0.4973, 0.444], ["O", 0.4071, 0.1096, 0.377], ["O", 0.0933, 0.8845, 0.6743], ["O", 0.3121, 0.8062, 0.4842], ["O", 0.5868, 0.8258, 0.3997], ["O", 0.0564, 0.0312, 0.5588], ["O", 0.5937, 0.0168, 0.3319], ["O", 0.1599, 0.4977, 0.7633], ["O", 0.9636, 0.2148, 0.5271], ["La", 0.657, 0.27, 0.7306], ["O", 0.6221, 0.7818, 0.7468], ["Y", 0.0609, 0.96, 0.758], ["O", 0.6936, 0.1947, 0.5806], ["Y", 0.847, 0.9797, 0.5139], ["O", 0.3507, 0.8273, 0.2641], ["Y", 0.4535, 0.2864, 0.4315], ["La", 0.199, 0.2666, 0.5211], ["O", 0.3873, 0.3398, 0.5855], ["O", 0.956, 0.7375, 0.5545], ["O", 0.8185, 0.4995, 0.6899], ["Y", 0.7128, 0.9816, 0.7019], ["Y", 0.3084, 0.9003, 0.8343], ["H", 0.8349, 0.5671, 0.2689], ["H", 0.6443, 0.3566, 0.2418], ["H", 0.9578, 0.934, 0.1813], ["H", 0.1627, 0.4142, 0.2395], ["H", 0.4919, 0.9456, 0.922], ["H", 0.7779, 0.0248, 0.9325], ["H", 0.6278, 0.5894, 0.8694], ["H", 0.9815, 0.3649, 0.918]]}, "structure_after_r2scan": {"lattice_angstrom": [[10.97, 0.0, 0.0], [-5.485, 9.5, 0.0], [0.0, 0.0, 25.139]], "sites_fractional": [["W", 0.1384, 0.6416, 0.0653], ["S", 0.8055, 0.3068, 0.0035], ["S", 0.8055, 0.3088, 0.1289], ["W", 0.3077, 0.9743, 0.0645], ["S", 0.9706, 0.6396, 0.0023], ["S", 0.9715, 0.641, 0.1277], ["W", 0.1394, 0.1415, 0.0658], ["S", 0.8044, 0.8078, 0.0027], ["S", 0.8016, 0.8026, 0.1269], ["W", 0.3051, 0.4741, 0.0658], ["S", 0.972, 0.1413, 0.0047], ["S", 0.9728, 0.142, 0.1286], ["W", 0.4705, 0.8058, 0.0663], ["S", 0.1385, 0.4743, 0.0035], ["S", 0.1391, 0.4758, 0.1284], ["W", 0.4724, 0.3074, 0.0654], ["S", 0.139, 0.9747, 0.0025], ["S", 0.1428, 0.9742, 0.126], ["W", 0.6369, 0.6384, 0.0647], ["S", 0.3053, 0.3078, 0.003], ["S", 0.306, 0.3077, 0.1283], ["W", 0.8054, 0.9734, 0.0667], ["S", 0.4704, 0.6402, 0.0028], ["S", 0.4719, 0.6395, 0.1283], ["W", 0.6395, 0.1416, 0.0665], ["S", 0.3057, 0.8063, 0.0025], ["S", 0.3046, 0.8076, 0.128], ["W", 0.8047, 0.4736, 0.0651], ["S", 0.4749, 0.1424, 0.0027], ["S", 0.4718, 0.1405, 0.1281], ["W", 0.9713, 0.8066, 0.0648], ["S", 0.6389, 0.4728, 0.0021], ["S", 0.6383, 0.4736, 0.1279], ["W", 0.9718, 0.3082, 0.0663], ["S", 0.6379, 0.9732, 0.0055], ["S", 0.6379, 0.9731, 0.1291], ["O", 0.2535, 0.2564, 0.3536], ["O", 0.5109, 0.4006, 0.7408], ["Y", 0.1522, 0.7451, 0.2968], ["O", 0.6846, 0.4151, 0.273], ["Y", 0.1346, 0.6617, 0.4281], ["Y", 0.4252, 0.0573, 0.2949], ["O", 0.2431, 0.3518, 0.8429], ["Y", 0.3627, 0.2607, 0.8028], ["La", 0.0361, 0.6352, 0.7323], ["La", 0.4842, 0.9925, 0.4254], ["O", 0.2141, 0.1927, 0.7363], ["O", 0.9217, 0.0021, 0.6992], ["O", 0.6362, 0.478, 0.3849], ["O", 0.7142, 0.6777, 0.859], ["O", 0.5664, 0.2168, 0.4793], ["La", 0.5468, 0.9305, 0.5683], ["O", 0.8198, 0.4241, 0.7952], ["O", 0.6887, 0.7505, 0.5105], ["O", 0.9761, 0.4537, 0.5778], ["O", 0.8346, 0.2229, 0.6932], ["La", 0.4843, 0.4567, 0.3091], ["O", 0.6811, 0.0624, 0.7808], ["O", 0.1864, 0.4929, 0.4512], ["Y", 0.9343, 0.9017, 0.6248], ["O", 0.2058, 0.6939, 0.6583], ["O", 0.3999, 0.7365, 0.8222], ["La", 0.3862, 0.7032, 0.7234], ["La", 0.1272, 0.0176, 0.3897], ["Y", 0.5587, 0.5829, 0.5765], ["Y", 0.3486, 0.328, 0.6704], ["O", 0.6913, 0.0351, 0.4805], ["O", 0.2939, 0.8082, 0.3672], ["O", 0.9133, 0.6668, 0.2787], ["O", 0.1277, 0.3261, 0.6469], ["O", 0.6107, 0.702, 0.281], ["Y", 0.8609, 0.5598, 0.6024], ["O", 0.7813, 0.4273, 0.906], ["O", 0.4344, 0.4479, 0.4819], ["La", 0.1416, 0.3883, 0.3678], ["O", 0.274, 0.8667, 0.7491], ["O", 0.7459, 0.6862, 0.6322], ["O", 0.0444, 0.805, 0.4396], ["La", 0.8032, 0.6431, 0.4712], ["O", 0.5032, 0.9126, 0.6651], ["La", 0.0356, 0.2605, 0.7398], ["O", 0.5054, 0.9833, 0.8885], ["O", 0.0555, 0.5485, 0.345], ["La", 0.6917, 0.6243, 0.7218], ["Y", 0.4774, 0.7825, 0.3194], ["Y", 0.9013, 0.2335, 0.6101], ["O", 0.3736, 0.9992, 0.5779], ["La", 0.1745, 0.9141, 0.5225], ["O", 0.437, 0.5601, 0.6617], ["O", 0.7792, 0.9897, 0.6027], ["O", 0.9566, 0.0695, 0.8059], ["O", 0.8694, 0.2589, 0.3904], ["La", 0.1688, 0.1505, 0.2613], ["O", 0.1784, 0.9563, 0.3004], ["O", 0.2181, 0.3917, 0.2658], ["Y", 0.8777, 0.5989, 0.8507], ["Y", 0.2045, 0.5427, 0.8429], ["O", 0.9309, 0.0031, 0.3244], ["Y", 0.7901, 0.0345, 0.3807], ["O", 0.198, 0.0406, 0.8344], ["O", 0.3971, 0.2246, 0.2548], ["La", 0.8203, 0.2956, 0.4908], ["O", 0.9644, 0.9541, 0.2148], ["O", 0.6859, 0.472, 0.5487], ["Y", 0.5199, 0.2372, 0.5701], ["La", 0.2145, 0.5473, 0.6005], ["O", 0.9511, 0.035, 0.435], ["La", 0.4439, 0.6514, 0.4556], ["O", 0.4569, 0.1928, 0.6618], ["O", 0.2606, 0.1291, 0.4704], ["La", 0.8095, 0.416, 0.3543], ["Y", 0.833, 0.8157, 0.2784], ["O", 0.4255, 0.6757, 0.5552], ["O", 0.1132, 0.6884, 0.8454], ["O", 0.501, 0.1724, 0.8106], ["La", 0.7089, 0.2269, 0.8591], ["O", 0.3794, 0.5679, 0.3588], ["O", 0.9115, 0.7333, 0.7733], ["Y", 0.3162, 0.9521, 0.6659], ["La", 0.6492, 0.8734, 0.833], ["O", 0.8043, 0.0593, 0.8972], ["La", 0.061, 0.1523, 0.8801], ["O", 0.0133, 0.3598, 0.8839], ["O", 0.8965, 0.5075, 0.4417], ["O", 0.4227, 0.1314, 0.374], ["O", 0.0862, 0.8781, 0.6744], ["O", 0.3167, 0.8126, 0.4807], ["O", 0.5911, 0.8372, 0.397], ["O", 0.0607, 0.0372, 0.558], ["O", 0.5982, 0.027, 0.3295], ["O", 0.1589, 0.5093, 0.7596], ["O", 0.9683, 0.2211, 0.5273], ["La", 0.6539, 0.2729, 0.727], ["O", 0.6258, 0.7893, 0.7463], ["Y", 0.0534, 0.9626, 0.7569], ["O", 0.6949, 0.1996, 0.5798], ["Y", 0.8518, 0.987, 0.5114], ["O", 0.3531, 0.8346, 0.2604], ["Y", 0.4628, 0.3001, 0.4314], ["La", 0.2014, 0.2707, 0.5195], ["O", 0.3887, 0.3449, 0.5842], ["O", 0.9574, 0.7437, 0.5523], ["O", 0.8158, 0.5022, 0.6867], ["Y", 0.7147, 0.9883, 0.7008], ["Y", 0.3156, 0.9158, 0.8306], ["H", 0.8361, 0.5752, 0.2658], ["H", 0.6234, 0.3535, 0.2454], ["H", 0.9996, 0.9038, 0.1942], ["H", 0.2146, 0.453, 0.2392], ["H", 0.4869, 0.9356, 0.9221], ["H", 0.761, 0.0386, 0.9319], ["H", 0.6476, 0.6176, 0.8856], ["H", 0.9584, 0.3907, 0.9042]]}, "definitions": "The barrier for holes is the channel's valence edge less the insulator's, and that for electrons is the insulator's conduction edge less the channel's. By our own rule, the glass's valence edge passes over one filled level for every 20 anions, which in oxides usually puts it 0.2 to 0.7 eV under the highest, and with nitrogen can put it further. Its conduction edge passes over up to as many empty levels that are spread over fewer than ten atoms.", "run_times": ["r²SCAN and HSE06 on the channel in our DFT code, 2 runs (3 to 12 atoms): 22 to 28 s each on 16 vCPUs (AMD EPYC, Intel Xeon).", "melt, quench and vibrations of the glass with PET-MAD, 6 runs (95 atoms): 1,310 to 1,797 s each on 4 vCPUs (AMD EPYC).", "r²SCAN relaxation of the glass in our DFT code, 6 runs (95 atoms): 314 to 618 s each on 16 vCPUs (AMD EPYC, Intel Xeon).", "levels of the glass in our DFT code, once with HSE06 and twice with dielectric-dependent PBE0, 6 runs (95 atoms): 247 to 301 s each on 16 vCPUs (AMD EPYC).", "melt and quench of the film with PET-MAD, 16 runs (117 atoms): 1,186 to 2,096 s each on 4 vCPUs (AMD EPYC).", "relaxation of the sheet on the film with PET-MAD and D3, 16 runs (153 atoms): 379 to 645 s each on 4 vCPUs (AMD EPYC).", "r²SCAN+rVV10 relaxation of the stack in our DFT code, 16 runs (153 atoms): 76 to 275 s each on 16 vCPUs (AMD EPYC, Intel Xeon)."]}